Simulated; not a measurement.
{"formula": "Pd8AuSn6", "space_group": "R-3", "property": "Bader charges", "method": {"name": "r²SCAN, with Bader's analysis of the density", "program": "our DFT code", "known_error": "In our tests on over 100 crystals, our DFT code's and VASP's mean charges of an element differed by 0.01 e in the median, and by about 0.3 e at most, in perchlorates, where our DFT code's match a calculation with all the electrons."}, "notes": ["Sites are numbered by element in the order of the structure's list, and are given only where an element's atoms differ by 0.05 e or more.", "A Bader charge is not an oxidation state: in a salt it's usually smaller, and in an alloy it also counts how the atoms share the space.", "Our own script averages the atoms' charges, and gives any maximum of the density on a bond between two like atoms of a non-metal or metalloid to those atoms.", "Electrons between the atoms, as in an electride, count as an atom's unless the density has a maximum there.", "The values leave out spin–orbit coupling."], "values": {"mean_charges_e": {"Pd": -0.47, "Au": -0.34, "Sn": 0.68}, "charges_of_unlike_sites_e": {"Pd1": -0.27, "Pd2": -0.54}, "mean_basin_volumes_Å3": {"Pd": 18.8, "Au": 20.9, "Sn": 19.8}}, "structure": {"cell": {"a": 7.81, "c": 16.454}, "sites": [["Pd", "6c", 0, 0, 0.3239], ["Pd", "18f", 0.0026, 0.3482, 0.7308], ["Au", "3a", 0, 0, 0], ["Sn", "18f", 0.0081, 0.3217, 0.2294]], "relaxed_in": "r²SCAN", "starting_structure": "a calculated one from the Alexandria database"}, "ground_state": {"method": "r²SCAN", "program": "our DFT code", "energy_above_hull_meV_per_atom": 75, "magnetic_order": "none"}, "run_times": {"this_property": ["Our DFT code, r²SCAN single point with Bader charges (15 atoms, 324 k-points): 20 s on 16 vCPUs (Intel Xeon)."]}}